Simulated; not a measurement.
{"formula": "Fe7Co", "space_group": "Immm", "property": "surface energy and work function", "of": {"face": "(0 1 3)", "termination": "half a plane of Fe, with Fe at 0.42 Å, Fe at 0.81 Å, Fe at 1.22 Å and Co at 1.61 Å beneath it as cut"}, "method": {"name": "r²SCAN on a slab", "program": "dft", "known_error": "In our r²SCAN tests on four faces of Fe and Ni, work functions were 0.25 to 1.0 eV too low, and Fe's mean surface energy matched measurement; other magnets' are untested."}, "notes": ["The slab was started in the crystal's magnetic order, and no other was tried at the face.", "The surface stress is rough: in our test on one face of a metal, it went from 0.8 to 1.9 N/m with the mesh and the thickness.", "The moments are sizes, for each element's outermost atoms, however deep those lie. Each is within a sphere whose radius is about 0.4 of its atom's shortest bond, so a change in that bond at the face changes the value by that alone.", "The cut leaves half of one plane on each side, and a face that ends in a whole plane can have very different values.", "The cut breaks 62.7 Fe–Fe (2.47 to 2.88 Å) and 13.9 Fe–Co (2.47 to 2.86 Å) bonds per nm², for the two new faces together.", "The slab is bare and stoichiometric. A learned potential (PET-OMat) chose its cut and starting positions, from which r²SCAN relaxed it. A reconstruction may have been missed, and no other thickness was tried.", "The remaining notes are on the crystal's structure and ground state.", "r²SCAN puts the magnetic metals Cr, Fe and Co too low in energy beside many of their compounds, so one that has been made can seem unstable, most of all where that element is among its competing phases.", "r²SCAN can give a metal moments that are too large, or that the real one lacks, and can choose the wrong order."], "values": {"surface_energy_J_per_m2": 2.57, "work_function_eV": 3.82, "tensile_surface_stress_averaged_over_directions_N_per_m": 2.2, "outer_atoms_move_out_from_slab_middle_A": {"Fe": -0.11}, "moment_within_spheres_of_topmost_atoms_μB": {"Fe": 3.15, "Co": 1.94}, "their_moment_within_spheres_in_the_crystal_μB": {"Fe": 2.9, "Co": 1.91}}, "structure": {"cell": {"a": 2.846, "b": 4.043, "c": 16.128}, "sites": [["Fe", "2a", 0, 0, 0], ["Fe", "4i", 0, 0, 0.2501], ["Fe", "4j", 0.5, 0, 0.1258], ["Fe", "4j", 0.5, 0, 0.3768], ["Co", "2c", 0.5, 0.5, 0]], "relaxed_in": "r²SCAN", "starting_structure": "a calculated one from the Alexandria database", "slab": {"atoms": 64, "thickness_A": 12.9, "surface_cell": {"a": 2.85, "b": 20.18, "gamma": 90.0}}}, "ground_state": {"method": "r²SCAN", "program": "dft", "energy_above_hull_meV_per_atom": 3, "magnetic_order": "ferromagnetic"}, "notes_on_the_results": {"notes": ["Another cut of this face gives 2.57 J/m², as the mean of its two sides."]}, "run_times": {"this_property": ["The learned potential PET-OMat, first guess at the structure, which DFT may not use (8 atoms): 13 s on 4 vCPUs (AMD EPYC).", "The learned potential PET-OMat, screening and relaxations of candidate slabs, 3 runs (at most 96 atoms): from 60 s (1 face) to 2.6 min (14 faces) on 16 vCPUs, summing to 4.7 min.", "r²SCAN relaxation in a fixed cell, 7 runs (spin-polarised, cell with vacuum): from 50 s (16 atoms, 117 k-points, 5 steps) to 4.6 min (64 atoms, 26 k-points, 5 steps) on 16 vCPUs (AMD EPYC), summing to 19 min.", "r²SCAN single point, 12 runs (spin-polarised): from 57 s (8 atoms, 2,394 k-points) to 5.8 min (48 atoms, 76 k-points, cell with vacuum) on 16 vCPUs (AMD EPYC), summing to 28 min.", "Together these used 14 vCPU-hours.", "These runs were for 7 cuts of its faces together."]}}